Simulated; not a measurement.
{"formula": "FeSeS", "space_group": "Pmn2_1", "property": "spin–orbit splittings at the band edges", "method": {"name": "r²SCAN with spin–orbit coupling", "program": "dft", "known_error": "In our tests on 11 semiconductors with no atom heavier than tellurium, r²SCAN's split-off energies were typically 5% under the measured ones (in Carrier and Wei, arXiv:cond-mat/0403409), while its gaps are usually too narrow, and its spin splittings have had only one test against measurement (Sakano et al., arXiv:1205.3005)."}, "notes": ["The bands, and so the gap, were made self-consistent with spin–orbit coupling, with no atom moved.", "Coordinates of k are in the reciprocal axes of the conventional cell."], "caution": "Some of these results are doubtful; see the notes after them.", "structure": {"cell": {"a": 3.482, "b": 5.588, "c": 4.611}, "sites": [["Fe", "2a", 0, 0.2378, 0], ["Se", "2a", 0, 0.6264, 0.201], ["S", "2a", 0, 0.8806, 0.785]], "relaxed_in": "r²SCAN", "starting_structure": "a calculated one from the Open Quantum Materials Database"}, "values": {"r²SCAN_gap_without_the_coupling_eV": 1.01, "r²SCAN_gap_with_the_coupling_eV": 0.99, "valence_top_at": "near k = (0.01, 0.01, 0.4)", "conduction_bottom_at": "near k = (0.47, 0.5, 0)", "valence_spin_splitting_meV": 1, "conduction_spin_splitting_meV": 21, "conduction_spin_splitting_coefficient_α_eV_Å": 0.18}, "ground_state": {"method": "r²SCAN", "program": "dft", "energy_above_hull_meV_per_atom": 32, "magnetic_order": "none"}, "notes_on_the_results": {"notes": ["r²SCAN's gap with the coupling, 0.99 eV, is well under HSE06's with spin–orbit coupling, 1.75, which can make the spin splittings many times too large.", "Without the coupling, neither edge is a threefold level that lies clear of the other bands, so no split-off energy is given.", "Spins at the valence edge: the band's two branches lie within 1 meV of each other. The edge lies 0.142 Å⁻¹ from the zone-boundary point k = (0, 0, 0.5), where time reversal makes them meet, and 158 meV higher than the band there. That is more than the splitting, so the edge has been moved by something else, and no linear coefficient describes it.", "Spins at the conduction edge: the band's two branches lie 21 meV apart. The edge lies 0.056 Å⁻¹ from the zone-boundary point k = (0.5, 0.5, 0), where time reversal makes them meet, and 5.1 meV lower than the band there. Near that point they part by 2αk, with a linear coefficient α of 0.18 eV Å along [1 0 0] and next to nothing across it. The spins keep mostly to one axis, along [0 1 0]. Their component along it makes up 100% of their squared length, with each direction of k weighted by its splitting squared. Rashba's pattern makes up 50% of the spins' squared length, with the same weights.", "The remaining notes are on the crystal's structure and ground state.", "Another structure of this formula, one from Alexandria in space group P2_1/c, lies 5 meV per atom below the crystal.", "At its size, the gap in r²SCAN is typically 20 to 40% too narrow, by our tests, and can be under half the real one."]}, "run_times": {"this_property": ["r²SCAN+SOC single point with band energies (6 atoms, 96 k-points, with a search for the band edges over many further k-points): 21 s on 16 vCPUs (AMD EPYC)."]}}